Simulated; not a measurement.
{"material": "amorphous SiO₂/largely crystalline HfO₂ with an oxide layer of 50% Al and 50% Mg, at 3.6×10¹⁴ cations/cm²", "family": "thinner and thicker dipole layers between amorphous silica and largely crystalline hafnia", "design": {"dopant": "Mg", "codopant": "Al", "share": 50, "cations": 4}, "added_cations_1e14_per_cm2": {"Al": 1.81, "Mg": 1.81}, "method": "Learned potentials made this structure. NEP89 quenched the two films, and PET-MAD relaxed them, and then, with every mass set to 25 u, melted the middle of the stack at 5000 K, held it at 3200 K for 4.5 ps, cooled it to 1400 K in 9 ps and then to 100 K, and relaxed it. r²SCAN at 500 eV (PAW, Γ point, dipole correction) then relaxed it for up to 12 steps, towards 0.12 eV/Å. Atoms tagged 0 stayed where the potentials put them, and those tagged 2 moved as one body. The undoped stacks' and crystalline oxides' values were calculated beforehand in the DFT code, with the same PAW files. A threshold shift is the vacuum step of a blank, which is the same stack with a layer of HfO₂, less this stack's. The blank's layer has as many cations as this one. What HSE06 adds to the blank is taken from a blank with eight. No cell was tested for whether bonds still join the silica to the hafnia.", "check_against_measurements": "At this dose the method failed its check. With La, Al and Y, mean shifts from the blank were 0.165 V off, where predicting no shift gives 0.166, though the three came out in the measured order. From the stack with no layer, which wasn't the check's zero, they were 0.05 V off. The measured values were interpolated or scaled from other doses, and the other elements and quantities are unchecked at this one. Measured with Al alone, in other stacks: +40 mV for each 10¹⁴/cm² (Suarez-Segovia et al., IEEE Electron Device Letters), and +0.12 V for 0.56 nm of its oxide (Zheng et al., IEEE Transactions on Electron Devices, 2022). Measured with Mg alone, in other stacks: −0.2 V (Ritzenthaler et al., ICICDT 2015) and −0.5 V (Sato et al., VLSI Symposium 2008), both at unknown doses.", "limits": "There is no silicon channel, gate metal or fixed charge, and the layer was put at the interface by hand. The potentials have no explicit long-range electrostatics. PET-MAD's energies favour large dipoles more than r²SCAN's do, so it probably exaggerates differences between layers. The slab's free faces can set its gap. The melt's height is fixed by an assumed volume for each oxide, which the added thickness mostly repeats.", "note": "This is one small glass. Its step scatters from glass to glass by 0.6 to 1.2 V, depending on the layer, so only the mean of many is a prediction. A state's shares are as the DFT code divides it among the atoms, and another division would give other shares.", "zero_of_the_shifts": "The blank only adds HfO₂ to HfO₂, which should shift nothing, yet its vacuum step lies 0.21 ± 0.05 V from that of the stack with no layer, for an unknown cause. So the zero of these shifts is unsure by about that much, and those from the blank were mostly more negative than the measured ones. This layer's mean shift is negative from the blank and positive from the stack with no layer, so the calculation doesn't show which way it moves a threshold.", "threshold_shift_of_all_cells_V": {"mean": -0.054, "standard_error": 0.075, "cells": 126, "mean_from_the_stack_with_no_layer": 0.156}, "r2SCAN": {"vacuum_step_hafnia_less_silica_eV": -1.099, "slab_gap_eV": 3.991, "highest_filled_state_shares": {"O": 0.94, "Si": 0.0, "Hf": 0.04, "Mg": 0.01, "Al": 0.0}, "lowest_empty_state_shares": {"O": 0.39, "Si": 0.0, "Hf": 0.61, "Mg": 0.0, "Al": 0.0}, "threshold_shift_V": -0.289, "largest_force_left_eV_per_angstrom": 0.098, "dopants": {"Al": {"effective_coordination_number": 4.01, "oxygen_bond_angstrom": 1.785, "share_of_its_oxygens_on_Si": 0.5, "share_of_its_oxygens_on_Hf": 0.62}, "Mg": {"effective_coordination_number": 4.17, "oxygen_bond_angstrom": 2.043, "share_of_its_oxygens_on_Si": 0.56, "share_of_its_oxygens_on_Hf": 0.67}}, "Si_O_Si_bridges": 44, "oxygens_on_one_Si": 8, "O_O_bonds": 0}, "structure_from_the_learned_potentials": {"cell_angstrom": [10.5, 10.5, 27.0], "elements": "O O Si O Si O O O O O Si Si O O O O O O O Si O O Si O O O O O Si O O O O Si O Si O Si O O Si O O O Si O O O Si O Si Si Si Si Si O O O O O O O O O Si Si Si Si O Si O Si O O O Hf O O O O O O O Hf Hf O O O O O Hf Hf O O O O O O Hf Hf O O Hf O Hf O O Hf Hf O Hf Hf O O Hf O Hf O O Hf O O O O O O Hf O Hf O O Hf O O O Hf O Hf Hf O O Hf Hf O Mg O Mg Al O O O O Al", "tags": "111011001000011111000100110010101011101010011011010000000011000001111111212212121112222111212211112111111221122112221222212122221122111211222112111111111", "positions_angstrom": [[9.08, 2.53, 16.505], [10.255, 4.574, 9.384], [1.287, 0.668, 9.142], [2.556, 7.418, 8.562], [1.377, 1.922, 13.431], [0.169, 1.695, 12.346], [2.048, 0.667, 7.735], [3.734, 3.728, 5.802], [1.258, 9.624, 9.678], [0.396, 8.59, 7.518], [4.088, 7.032, 8.212], [5.14, 9.681, 6.683], [4.251, 5.845, 7.124], [0.977, 0.979, 14.653], [4.436, 0.979, 14.942], [8.518, 1.922, 10.872], [0.322, 7.169, 9.827], [3.612, 5.853, 11.464], [7.866, 5.01, 7.413], [4.957, 4.532, 6.486], [5.914, 10.472, 7.884], [8.288, 10.468, 9.051], [1.022, 4.642, 8.375], [4.654, 8.32, 7.422], [6.025, 9.655, 12.964], [6.361, 9.299, 10.206], [7.579, 8.41, 7.713], [7.849, 2.363, 8.152], [9.164, 2.276, 12.358], [9.134, 9.117, 5.641], [8.122, 1.987, 13.727], [1.551, 3.405, 7.464], [7.052, 4.418, 9.78], [1.189, 8.236, 8.866], [1.063, 5.21, 11.513], [10.33, 5.763, 10.542], [4.338, 8.407, 11.461], [7.139, 3.821, 8.232], [3.3, 3.29, 11.372], [9.204, 5.132, 5.27], [2.551, 4.722, 10.972], [6.347, 9.361, 5.607], [3.873, 10.435, 6.01], [2.342, 4.832, 9.346], [5.369, 9.703, 11.458], [7.524, 7.031, 5.526], [6.226, 6.486, 11.603], [9.329, 3.844, 12.699], [2.306, 0.413, 6.152], [2.283, 1.428, 10.124], [7.704, 5.474, 5.864], [7.001, 9.549, 8.708], [0.225, 5.644, 5.657], [2.143, 3.384, 5.922], [7.676, 8.526, 6.088], [5.615, 3.677, 7.703], [6.231, 4.824, 5.458], [2.024, 1.841, 5.418], [5.008, 6.728, 9.455], [10.358, 1.437, 9.032], [0.423, 7.21, 5.201], [0.58, 5.734, 7.251], [1.295, 9.807, 5.486], [1.266, 4.502, 5.093], [0.193, 8.676, 5.926], [4.752, 6.897, 11.029], [7.299, 5.231, 11.161], [8.749, 1.485, 9.298], [8.8, 5.919, 11.108], [5.872, 8.938, 14.454], [4.625, 0.654, 11.189], [3.296, 1.629, 11.341], [9.24, 6.845, 20.073], [0.533, 2.91, 18.098], [7.491, 9.597, 21.846], [5.743, 8.308, 21.466], [7.495, 0.2, 18.078], [2.245, 4.325, 19.883], [4.267, 0.25, 18.204], [3.994, 1.915, 21.905], [2.038, 7.945, 16.108], [6.703, 7.523, 14.537], [4.324, 3.785, 15.957], [9.247, 3.066, 21.471], [0.492, 0.481, 20.372], [5.748, 4.316, 19.886], [0.496, 1.915, 21.9], [4.12, 8.246, 17.624], [0.462, 0.146, 18.255], [9.347, 0.038, 16.218], [9.241, 8.309, 21.465], [9.207, 9.221, 17.716], [3.988, 9.599, 21.841], [7.492, 7.157, 21.893], [2.191, 2.656, 16.319], [2.355, 0.153, 16.509], [3.971, 3.023, 18.353], [4.305, 8.569, 14.786], [7.492, 5.726, 20.366], [7.618, 1.177, 16.108], [7.407, 8.047, 17.78], [6.45, 9.865, 15.736], [5.82, 9.326, 17.806], [2.089, 5.358, 16.075], [2.28, 9.212, 17.806], [3.99, 7.159, 21.892], [3.992, 4.354, 21.838], [2.31, 4.061, 17.824], [0.522, 1.384, 16.635], [0.488, 9.6, 21.837], [3.991, 5.728, 20.366], [7.666, 6.468, 16.216], [9.501, 5.329, 16.218], [7.496, 1.913, 21.907], [3.993, 0.481, 20.378], [0.494, 4.356, 21.834], [3.797, 6.804, 16.04], [5.746, 9.567, 19.888], [2.243, 6.847, 20.068], [5.747, 3.063, 21.473], [2.245, 1.595, 20.084], [7.524, 5.08, 18.012], [5.742, 6.841, 20.076], [7.277, 4.89, 14.924], [2.24, 9.571, 19.883], [9.245, 4.32, 19.883], [2.245, 3.067, 21.469], [5.746, 1.592, 20.091], [4.033, 1.704, 16.648], [0.536, 5.455, 18.252], [9.243, 1.596, 20.087], [7.494, 0.478, 20.38], [9.322, 7.801, 16.161], [0.478, 8.136, 18.103], [5.66, 6.153, 16.58], [2.241, 8.311, 21.462], [3.95, 5.71, 14.306], [5.482, 4.296, 17.613], [0.492, 5.73, 20.361], [7.497, 4.353, 21.841], [9.236, 9.57, 19.886], [9.398, 4.082, 17.77], [0.481, 6.728, 16.641], [0.493, 7.16, 21.888], [5.865, 5.757, 13.743], [2.635, 1.074, 12.732], [2.989, 10.265, 14.61], [2.979, 4.26, 14.868], [6.814, 4.349, 12.444], [3.802, 5.566, 18.158], [1.924, 3.4, 13.762], [6.234, 2.374, 16.91], [7.92, 3.827, 13.737]]}, "structure_after_r2SCAN": {"cell_angstrom": [10.5, 10.5, 27.0], "elements": "O O Si O Si O O O O O Si Si O O O O O O O Si O O Si O O O O O Si O O O O Si O Si O Si O O Si O O O Si O O O Si O Si Si Si Si Si O O O O O O O O O Si Si Si Si O Si O Si O O O Hf O O O O O O O Hf Hf O O O O O Hf Hf O O O O O O Hf Hf O O Hf O Hf O O Hf Hf O Hf Hf O O Hf O Hf O O Hf O O O O O O Hf O Hf O O Hf O O O Hf O Hf Hf O O Hf Hf O Mg O Mg Al O O O O Al", "tags": "111011001000011111000100110010101011101010011011010000000011000001111111212212121112222111212211112111111221122112221222212122221122111211222112111111111", "positions_angstrom": [[9.283, 2.681, 16.32], [10.255, 4.559, 9.376], [1.3, 0.657, 9.145], [2.556, 7.418, 8.562], [1.486, 2.192, 13.212], [0.38, 1.897, 12.019], [2.048, 0.667, 7.735], [3.734, 3.728, 5.802], [1.252, 9.618, 9.685], [0.396, 8.59, 7.518], [4.088, 7.032, 8.212], [5.14, 9.681, 6.683], [4.251, 5.845, 7.124], [0.752, 1.522, 14.421], [4.921, 1.088, 14.696], [8.561, 1.965, 10.836], [0.317, 7.172, 9.806], [3.599, 5.879, 11.428], [7.866, 5.01, 7.413], [4.957, 4.532, 6.486], [5.914, 10.472, 7.884], [8.271, 10.481, 9.074], [1.022, 4.642, 8.375], [4.654, 8.32, 7.422], [6.292, 9.712, 12.78], [6.366, 9.207, 10.149], [7.579, 8.41, 7.713], [7.849, 2.363, 8.152], [9.334, 2.336, 12.243], [9.134, 9.117, 5.641], [8.309, 2.002, 13.636], [1.551, 3.405, 7.464], [7.057, 4.414, 9.769], [1.189, 8.236, 8.866], [1.087, 5.227, 11.465], [10.343, 5.765, 10.515], [4.396, 8.422, 11.51], [7.139, 3.821, 8.232], [3.423, 3.3, 11.194], [9.204, 5.132, 5.27], [2.578, 4.728, 10.935], [6.347, 9.361, 5.607], [3.873, 10.435, 6.01], [2.35, 4.852, 9.314], [5.448, 9.691, 11.393], [7.524, 7.031, 5.526], [6.249, 6.467, 11.578], [9.479, 3.892, 12.634], [2.306, 0.413, 6.152], [2.346, 1.372, 10.105], [7.704, 5.474, 5.864], [7.001, 9.549, 8.708], [0.225, 5.644, 5.657], [2.143, 3.384, 5.922], [7.676, 8.526, 6.088], [5.615, 3.677, 7.703], [6.231, 4.824, 5.458], [2.024, 1.841, 5.418], [5.003, 6.755, 9.464], [10.374, 1.42, 9.01], [0.423, 7.21, 5.201], [0.58, 5.734, 7.251], [1.295, 9.807, 5.486], [1.266, 4.502, 5.093], [0.193, 8.676, 5.926], [4.767, 6.899, 11.046], [7.33, 5.241, 11.128], [8.766, 1.492, 9.275], [8.815, 5.945, 11.07], [6.246, 8.98, 14.254], [4.7, 0.638, 11.137], [3.401, 1.65, 11.258], [9.531, 6.993, 19.765], [0.816, 3.102, 17.81], [7.782, 9.746, 21.539], [6.034, 8.457, 21.159], [7.745, 0.324, 17.82], [2.536, 4.473, 19.576], [4.459, 0.385, 17.869], [4.285, 2.063, 21.598], [2.338, 8.112, 15.834], [7.086, 7.58, 14.271], [4.643, 3.932, 15.596], [9.538, 3.215, 21.164], [0.783, 0.629, 20.065], [6.039, 4.465, 19.579], [0.787, 2.063, 21.592], [4.382, 8.406, 17.385], [0.822, 0.311, 17.957], [9.606, 0.203, 15.999], [9.532, 8.458, 21.158], [9.47, 9.364, 17.447], [4.279, 9.748, 21.533], [7.783, 7.306, 21.586], [2.488, 2.842, 15.998], [2.583, 0.321, 16.008], [4.265, 3.185, 18.009], [4.686, 8.659, 14.612], [7.783, 5.874, 20.059], [7.869, 1.303, 15.804], [7.679, 8.164, 17.536], [6.837, 9.909, 15.496], [6.101, 9.442, 17.538], [2.338, 5.502, 15.822], [2.558, 9.457, 17.454], [4.28, 7.308, 21.585], [4.283, 4.503, 21.531], [2.582, 4.223, 17.538], [0.744, 1.607, 16.386], [0.779, 9.749, 21.53], [4.282, 5.876, 20.059], [7.976, 6.626, 15.982], [9.796, 5.496, 15.922], [7.787, 2.061, 21.6], [4.284, 0.629, 20.071], [0.785, 4.504, 21.527], [4.048, 6.92, 15.87], [6.037, 9.716, 19.581], [2.534, 6.996, 19.761], [6.038, 3.212, 21.166], [2.536, 1.744, 19.777], [7.815, 5.254, 17.759], [6.033, 6.99, 19.769], [7.498, 4.901, 14.885], [2.531, 9.719, 19.575], [9.536, 4.468, 19.576], [2.536, 3.215, 21.161], [6.036, 1.74, 19.784], [4.317, 1.866, 16.328], [0.812, 5.637, 17.959], [9.534, 1.744, 19.78], [7.785, 0.627, 20.072], [9.592, 7.975, 15.895], [0.772, 8.324, 17.803], [5.948, 6.326, 16.283], [2.532, 8.46, 21.155], [4.168, 5.899, 14.087], [5.804, 4.423, 17.274], [0.782, 5.878, 20.054], [7.788, 4.502, 21.534], [9.527, 9.719, 19.579], [9.666, 4.265, 17.481], [0.764, 6.919, 16.357], [0.784, 7.308, 21.581], [6.079, 5.784, 13.731], [2.762, 1.197, 12.72], [3.53, 10.332, 14.299], [3.218, 4.427, 14.612], [6.936, 4.349, 12.426], [4.086, 5.72, 17.822], [2.156, 3.643, 13.451], [6.499, 2.508, 16.647], [8.09, 3.853, 13.676]]}, "run_times": ["melt and quench of 2 cells with the learned potential PET-MAD, 64 runs (153 atoms): 1,910 to 5,342 s each on 4 vCPUs (AMD EPYC, Intel Xeon).", "r²SCAN relaxation, 128 runs (153 atoms): 105 to 599 s each on 16 vCPUs (AMD EPYC, Intel Xeon).", "HSE06 single point, 3 runs (153 atoms): 315 to 392 s each on 16 vCPUs (AMD EPYC)."]}